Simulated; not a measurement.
{"formula": "RuIrPd", "space_group": "P3m1", "property": "optical response and colour of a metal", "method": {"name": "r²SCAN", "program": "dft", "known_error": "In our tests on 21 metals, its reflectance near 633 nm missed the measured one by 4 percentage points in the median, but by 19 to 28 in copper, TiN and AuAl₂, and in an earlier test by 38 in VN."}, "notes": ["The spectrum is that of independent particles, without local fields or spin–orbit coupling. The free electrons' damping isn't calculated, but taken as 0.1 eV. The transitions between bands are smeared by 0.1 eV, and their lifetimes, which would smooth peaks and dips, are left out.", "A reflectance is a flat surface's at normal incidence, and the colour is that of its mirror reflection in daylight. They and ε are means over polarisations. The film is free-standing and has that mean ε, and the sunlight is AM1.5G. The sphere is far smaller than the wavelength, and a value for a range is a mean over photon energy.", "The lowest plasmon is taken as the first energy at which ε₁ rises through zero with an ε₂ under 2, or under 5 if that zero is sharp."], "values": {"unscreened_plasma_energy_of_free_electrons_eV": 6.43, "least_unscreened_plasma_energy_over_polarisations_eV": 4.41, "polarisation_of_plasmon_and_onset": "across c", "lowest_plasmon_eV": null, "interband_onset_eV": null, "reflectance_percent": {"450 nm": 73, "550 nm": 74, "633 nm": 77, "650 nm": 77}, "permittivity_at_633_nm": {"ε1": -27, "ε2": 36}, "interband_ε2": {"0.5 eV": 200, "0.75 eV": 126, "1 eV": 85, "1.25 eV": 69, "1.5 eV": 54, "2 eV": 35, "3 eV": 19, "5 eV": 5.5}, "plasmonic_quality_−ε1/ε2_at_633_nm": 0.75, "colour_CIELAB": {"L*": 89, "a*": 1, "b*": 1, "C*": 2}, "sunlight_absorbed_by_an_opaque_piece_percent": 22, "daylight_through_a_10_nm_film_percent": 10, "width_of_hyperbolic_range_eV": 0.0, "absorption_of_a_small_sphere_in_water_um2_per_um3": {"400 to 700 nm": 7.2, "700 to 1350 nm": 1.8}, "mean_interband_ε2_from_800_to_2500_nm": 99}, "structure": {"cell": {"a": 2.715, "c": 13.328}, "sites": [["Ru", "1a", 0, 0, 0], ["Ru", "1b", "1/3", "2/3", 0.16], ["Ir", "1a", 0, 0, 0.319], ["Ir", "1c", "2/3", "1/3", 0.838], ["Pd", "1b", "1/3", "2/3", 0.6653], ["Pd", "1c", "2/3", "1/3", 0.4906]], "relaxed_in": "r²SCAN", "starting_structure": "a calculated one from the Alexandria database"}, "ground_state": {"method": "r²SCAN", "program": "dft", "energy_above_hull_meV_per_atom": 51, "magnetic_order": "none"}, "notes_on_the_results": {"notes": ["The free electrons' plasma energy is 6.43 eV (7.2 across c and 4.4 along c). The plasmon is given for light polarised across c, where the crystal conducts best. That polarisation's ε₁ first rises through zero at 9.43 eV, but with an ε₂ of 2.3 that is too damped to count as a plasmon. With such a loss a zero counts only if its width is under a fifth of its energy, and this one's width is 6.06 eV. That polarisation has no plasmon up to 24 eV.", "For light polarised across c, the ε₂ of the transitions between bands is already over 1 at 0.3 eV, the lowest energy that is looked at, so no onset is given.", "At 633 nm, depending on the polarisation, it reflects 75% across c and 80% along c, a contrast of 5 points.", "The absorption of a small sphere of it in water has no strong, clear peak between 0.5 and 5 eV, but rises to 63 μm² per μm³ by 5 eV. The sphere's plasmon needs ε₁ near −3.5 and a small ε₂."]}, "run_times": {"this_property": ["r²SCAN single point with independent-particle optics (6 atoms, 882 k-points, 113 bands, k·p interpolation between the k-points): 95 s on 4 vCPUs (Intel Xeon)."]}}